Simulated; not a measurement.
{"material": "amorphous Al₀.₉La₀.₁O₁.₅ on InGaAs₂", "family": "amorphous insulators on silicon, germanium and other cubic channels", "design": {"channel": "InGaAs2", "host": "Al", "guest": "La", "share": 0.1, "nitrogen": 0}, "what": "one cell of amorphous Al₀.₉La₀.₁O₁.₅", "formula": "Al43La5O72", "method": "Quenched from the melt with the learned potential PET-MAD, which also gave the vibrations, and relaxed with its cell in r²SCAN (our DFT code). The gap with vibrations is from one snapshot, so its difference from the gap at rest is noisy. A gap is at Γ. It passes over one filled level for every 20 anions, and up to as many empty ones that are spread over fewer than ten atoms. Our DFT code is version 0.2.0, and VASP is version 6.6.1, in our patched build r10. PET-MAD gives forces in two ways, as the gradient of its energy and by a quicker direct prediction, which needn't agree with it. This cell was quenched with the gradient, and the glasses in the method's own check against measurements with the direct forces. The optical permittivity is from r²SCAN in VASP.", "check_against_measurements": {"summary": "This method failed its check, against internal photoemission from one group on 12 channels and photoemission from seven groups on silicon. Between channels, a change in the insulator's conduction edge over the channel's valence edge was 0.68 eV off (root mean square), where 0.5 was allowed and predicting no change gives 0.70. A change of insulator was 0.69 eV off for electrons, against 0.64, and 0.87 for holes, against 0.92. Without silica, both were about twice as far off as predicting no change. Against internal photoemission, the conduction edges of insulators other than silica lay 0.5 eV too low on silicon, on average, and 0.5 eV too high on germanium. Barriers for holes were 0.7 eV too high on average, and Al₂O₃'s and HfO₂'s on silicon 0.9 to 2.3 eV too high. Nine of the alloy channels weren't compared, SiGe among them. The channel's gap, which the barrier for electrons subtracts, is unchecked, as are the density, the permittivity and the bonds.", "properties": {}}, "caveats": ["By our own rule, a cell is partly crystallised if its cations' strongest Bragg peak is over half a perfect crystal's. Glassy ones have 0.15 to 0.4 of it, and some lie between.", "The hybrid's gaps of these glasses can miss those of real films by about 2 eV either way. Silica's is 9.9 eV against a measured 8.9 (Afanas'ev and Stesmans, 2000)."], "quench_ps": 14.4, "partly_crystallised": false, "density_g_cm3": 3.482, "optical_permittivity_zz": 2.898, "gap_ev": {"r2scan": 4.402, "hse06": 5.488, "dielectric_dependent_pbe0": 7.155, "dielectric_dependent_pbe0_with_vibrations": 7.053}, "cations": {"Al": {"anions_around": 4.465, "median_bond_angstrom": 1.804}, "La": {"anions_around": 7.8, "median_bond_angstrom": 2.581}}, "largest_force_left_ev_angstrom": 0.018, "structure_from_learned_potential": {"lattice_angstrom": [[11.311, 0.0, 0.0], [0.0, 11.311, 0.0], [0.0, 0.0, 11.311]], "sites_fractional": [["O", 0.2705, 0.1111, 0.8028], ["Al", 0.9762, 0.7591, 0.2941], ["O", 0.3385, 0.1889, 0.3862], ["O", 0.6162, 0.1082, 0.0081], ["Al", 0.6893, 0.0064, 0.1024], ["O", 0.9509, 0.3812, 0.826], ["Al", 0.6149, 0.0705, 0.8535], ["La", 0.3114, 0.4637, 0.6438], ["O", 0.269, 0.3301, 0.2134], ["Al", 0.9416, 0.2817, 0.4335], ["O", 0.5908, 0.3764, 0.3278], ["O", 0.4523, 0.9911, 0.4367], ["O", 0.6904, 0.997, 0.3856], ["La", 0.9626, 0.1769, 0.1588], ["O", 0.7112, 0.9578, 0.8226], ["O", 0.1765, 0.0999, 0.5653], ["O", 0.3043, 0.8661, 0.7299], ["O", 0.0285, 0.1589, 0.7547], ["Al", 0.3157, 0.0711, 0.4848], ["Al", 0.5126, 0.7081, 0.8494], ["O", 0.5471, 0.1597, 0.2515], ["O", 0.5934, 0.9429, 0.6159], ["O", 0.6046, 0.1888, 0.4703], ["O", 0.6839, 0.7199, 0.1741], ["O", 0.1824, 0.4926, 0.4493], ["Al", 0.7529, 0.4241, 0.3812], ["Al", 0.7007, 0.7095, 0.3463], ["O", 0.925, 0.6599, 0.1868], ["Al", 0.0018, 0.3026, 0.7003], ["Al", 0.5513, 0.9444, 0.3212], ["O", 0.5425, 0.791, 0.3466], ["Al", 0.063, 0.7166, 0.9416], ["O", 0.7113, 0.5413, 0.7342], ["Al", 0.6946, 0.1497, 0.329], ["Al", 0.0833, 0.9914, 0.4996], ["O", 0.0651, 0.7553, 0.7903], ["O", 0.2241, 0.7131, 0.9823], ["Al", 0.7228, 0.5495, 0.8898], ["O", 0.2774, 0.9487, 0.9869], ["Al", 0.0557, 0.5051, 0.3575], ["O", 0.3602, 0.1824, 0.0339], ["O", 0.6763, 0.4646, 0.5175], ["O", 0.4077, 0.1234, 0.6095], ["Al", 0.5455, 0.0693, 0.5505], ["O", 0.5887, 0.7418, 0.7176], ["Al", 0.8485, 0.3279, 0.9479], ["O", 0.4673, 0.0375, 0.8371], ["Al", 0.3843, 0.3335, 0.971], ["O", 0.4912, 0.5821, 0.5694], ["Al", 0.1743, 0.1674, 0.7011], ["Al", 0.5101, 0.1881, 0.0989], ["O", 0.3997, 0.6108, 0.8177], ["O", 0.6118, 0.6449, 0.9511], ["O", 0.4488, 0.7005, 0.125], ["O", 0.8311, 0.8979, 0.5996], ["Al", 0.8197, 0.7231, 0.0878], ["Al", 0.2161, 0.2181, 0.2976], ["O", 0.1889, 0.5115, 0.8158], ["O", 0.3162, 0.8504, 0.2021], ["O", 0.5952, 0.1833, 0.7449], ["O", 0.0816, 0.0948, 0.0023], ["O", 0.1995, 0.0848, 0.202], ["Al", 0.8258, 0.9325, 0.4473], ["Al", 0.1973, 0.6479, 0.457], ["O", 0.7301, 0.5569, 0.307], ["O", 0.6831, 0.7128, 0.5052], ["O", 0.153, 0.3202, 0.6719], ["Al", 0.8285, 0.8722, 0.8977], ["La", 0.7066, 0.3387, 0.6796], ["O", 0.0661, 0.2393, 0.3477], ["Al", 0.2855, 0.5824, 0.914], ["Al", 0.5775, 0.7884, 0.0749], ["Al", 0.9455, 0.5233, 0.1058], ["O", 0.8204, 0.772, 0.7758], ["O", 0.0705, 0.8767, 0.6069], ["O", 0.9027, 0.2876, 0.586], ["O", 0.0384, 0.5652, 0.9816], ["O", 0.8126, 0.5795, 0.0157], ["O", 0.1243, 0.3384, 0.0024], ["O", 0.4355, 0.3693, 0.4953], ["Al", 0.1769, 0.7897, 0.6893], ["Al", 0.5224, 0.4868, 0.4407], ["O", 0.5163, 0.337, 0.0564], ["Al", 0.4135, 0.7167, 0.2799], ["Al", 0.9456, 0.8503, 0.7069], ["O", 0.2317, 0.6745, 0.6053], ["O", 0.9232, 0.437, 0.4012], ["O", 0.8671, 0.1746, 0.9487], ["Al", 0.7028, 0.8596, 0.6918], ["O", 0.566, 0.9322, 0.1642], ["O", 0.8362, 0.8062, 0.3516], ["O", 0.0767, 0.4846, 0.202], ["O", 0.4696, 0.8239, 0.9495], ["O", 0.4722, 0.5717, 0.3171], ["O", 0.214, 0.9638, 0.413], ["O", 0.8926, 0.3721, 0.0904], ["O", 0.0563, 0.6648, 0.3886], ["Al", 0.6444, 0.6105, 0.6123], ["Al", 0.4261, 0.1717, 0.7601], ["Al", 0.1982, 0.9316, 0.2616], ["Al", 0.1926, 0.4163, 0.1187], ["O", 0.7195, 0.3904, 0.8962], ["O", 0.9487, 0.0285, 0.4351], ["O", 0.9338, 0.7893, 0.9937], ["O", 0.7767, 0.0927, 0.1945], ["O", 0.7367, 0.872, 0.0302], ["O", 0.8029, 0.2629, 0.3575], ["O", 0.3124, 0.7249, 0.3962], ["Al", 0.9829, 0.0926, 0.8842], ["Al", 0.2312, 0.0885, 0.0439], ["O", 0.0593, 0.8746, 0.2425], ["O", 0.3962, 0.317, 0.8159], ["Al", 0.4855, 0.2633, 0.3871], ["Al", 0.3363, 0.8106, 0.0501], ["Al", 0.0803, 0.4409, 0.8962], ["Al", 0.3327, 0.9678, 0.8415], ["La", 0.5824, 0.5128, 0.1548], ["La", 0.4468, 0.7893, 0.556], ["O", 0.944, 0.9562, 0.8295], ["O", 0.3145, 0.4708, 0.0225]]}, "structure_after_r2scan": {"lattice_angstrom": [[11.024, 0.106, -0.126], [0.106, 11.6, -0.374], [-0.126, -0.374, 11.228]], "sites_fractional": [["O", 0.273, 0.0996, 0.8069], ["Al", 0.9779, 0.7567, 0.2942], ["O", 0.3372, 0.198, 0.3921], ["O", 0.621, 0.1037, 0.0178], ["Al", 0.6885, 0.9973, 0.1042], ["O", 0.9459, 0.3711, 0.8381], ["Al", 0.6326, 0.0741, 0.8586], ["La", 0.3111, 0.4771, 0.6437], ["O", 0.2623, 0.3258, 0.2112], ["Al", 0.9364, 0.293, 0.4359], ["O", 0.5814, 0.3806, 0.3236], ["O", 0.4531, 0.9991, 0.4301], ["O", 0.6895, 0.9997, 0.3909], ["La", 0.9494, 0.1846, 0.1626], ["O", 0.7165, 0.9511, 0.8258], ["O", 0.1762, 0.1198, 0.5716], ["O", 0.3207, 0.8596, 0.7381], ["O", 0.0168, 0.1468, 0.7492], ["Al", 0.3165, 0.0835, 0.4861], ["Al", 0.5125, 0.7158, 0.8423], ["O", 0.5483, 0.1656, 0.2542], ["O", 0.5964, 0.9431, 0.6099], ["O", 0.6094, 0.1929, 0.4764], ["O", 0.6864, 0.7182, 0.1721], ["O", 0.1853, 0.4966, 0.4487], ["Al", 0.7473, 0.4296, 0.373], ["Al", 0.7021, 0.7074, 0.3433], ["O", 0.9291, 0.6568, 0.1815], ["Al", 0.9816, 0.288, 0.7079], ["Al", 0.5509, 0.9377, 0.3207], ["O", 0.5417, 0.79, 0.344], ["Al", 0.066, 0.6939, 0.928], ["O", 0.6974, 0.5412, 0.7321], ["Al", 0.6969, 0.1456, 0.3323], ["Al", 0.0869, 0.9999, 0.5137], ["O", 0.0699, 0.7488, 0.7826], ["O", 0.224, 0.7124, 0.9826], ["Al", 0.7157, 0.5457, 0.8864], ["O", 0.2702, 0.9485, 0.9888], ["Al", 0.052, 0.5061, 0.357], ["O", 0.3562, 0.1708, 0.0381], ["O", 0.6763, 0.4766, 0.5101], ["O", 0.4152, 0.1255, 0.611], ["Al", 0.5552, 0.0688, 0.547], ["O", 0.5874, 0.749, 0.7138], ["Al", 0.8353, 0.3269, 0.943], ["O", 0.48, 0.0383, 0.8404], ["Al", 0.3582, 0.3204, 0.974], ["O", 0.4849, 0.592, 0.5629], ["Al", 0.1728, 0.1707, 0.7197], ["Al", 0.5079, 0.1873, 0.101], ["O", 0.4116, 0.6038, 0.8227], ["O", 0.6193, 0.6616, 0.9466], ["O", 0.4452, 0.7022, 0.1173], ["O", 0.8377, 0.903, 0.6011], ["Al", 0.8201, 0.7146, 0.0813], ["Al", 0.2134, 0.222, 0.2977], ["O", 0.1992, 0.5222, 0.817], ["O", 0.3184, 0.8575, 0.2048], ["O", 0.6077, 0.1761, 0.7479], ["O", 0.0738, 0.1133, 0.0025], ["O", 0.1918, 0.0835, 0.2071], ["Al", 0.8292, 0.9342, 0.4502], ["Al", 0.1994, 0.6498, 0.4537], ["O", 0.7237, 0.5551, 0.2983], ["O", 0.6846, 0.7146, 0.5059], ["O", 0.1382, 0.3238, 0.7177], ["Al", 0.833, 0.86, 0.8966], ["La", 0.6665, 0.3428, 0.6648], ["O", 0.0622, 0.2458, 0.3503], ["Al", 0.3004, 0.5828, 0.926], ["Al", 0.5792, 0.7827, 0.0721], ["Al", 0.9488, 0.5194, 0.0963], ["O", 0.8259, 0.7702, 0.7605], ["O", 0.084, 0.8875, 0.6173], ["O", 0.8895, 0.293, 0.5847], ["O", 0.0494, 0.546, 0.9758], ["O", 0.8139, 0.569, 0.01], ["O", 0.1819, 0.3392, 0.9788], ["O", 0.449, 0.3753, 0.5055], ["Al", 0.1864, 0.7921, 0.6949], ["Al", 0.5158, 0.4933, 0.4331], ["O", 0.5041, 0.3285, 0.0569], ["Al", 0.4068, 0.7206, 0.2735], ["Al", 0.9527, 0.8502, 0.7062], ["O", 0.2398, 0.6784, 0.6028], ["O", 0.9195, 0.4409, 0.4013], ["O", 0.8463, 0.1744, 0.9364], ["Al", 0.7067, 0.8585, 0.6848], ["O", 0.5658, 0.9278, 0.1648], ["O", 0.8358, 0.805, 0.3546], ["O", 0.0774, 0.4823, 0.2002], ["O", 0.4638, 0.8287, 0.949], ["O", 0.4587, 0.5746, 0.3105], ["O", 0.2154, 0.9727, 0.42], ["O", 0.8947, 0.3694, 0.0863], ["O", 0.0518, 0.6622, 0.3905], ["Al", 0.6455, 0.6157, 0.6083], ["Al", 0.4312, 0.1631, 0.7659], ["Al", 0.1946, 0.9355, 0.2668], ["Al", 0.2032, 0.4247, 0.1196], ["O", 0.7033, 0.3927, 0.8906], ["O", 0.9498, 0.0289, 0.4438], ["O", 0.9336, 0.7663, 0.9825], ["O", 0.7814, 0.0803, 0.202], ["O", 0.7417, 0.865, 0.0312], ["O", 0.7988, 0.2672, 0.3498], ["O", 0.302, 0.7322, 0.388], ["Al", 0.9713, 0.0913, 0.8816], ["Al", 0.2247, 0.0866, 0.049], ["O", 0.0597, 0.8671, 0.2464], ["O", 0.3923, 0.3057, 0.8189], ["Al", 0.4884, 0.2662, 0.3878], ["Al", 0.3314, 0.8157, 0.0499], ["Al", 0.1016, 0.4225, 0.8728], ["Al", 0.3478, 0.9647, 0.8535], ["La", 0.5651, 0.5082, 0.1441], ["La", 0.4465, 0.7977, 0.5515], ["O", 0.9515, 0.9473, 0.8428], ["O", 0.33, 0.486, 0.0414]]}, "run_times": ["r²SCAN and HSE06 on the channel's crystal in our DFT code (8 atoms): 279 s on 16 vCPUs (AMD EPYC).", "melt and quench of the insulator on the channel with PET-MAD, 10 runs (265 atoms): 664 to 1,689 s each on 16 vCPUs (AMD EPYC, Intel Xeon).", "r²SCAN relaxation of the stack in our DFT code, 10 runs (265 atoms): 257 to 719 s each on 16 vCPUs (AMD EPYC, Intel Xeon).", "melt, quench and vibrations of the glass with PET-MAD, on its energy's gradient, 6 runs (120 atoms): 4,517 to 4,738 s each on 4 vCPUs (AMD EPYC).", "r²SCAN relaxation of the glass in our DFT code, 6 runs (120 atoms): 116 to 325 s each on 16 vCPUs (AMD EPYC, Intel Xeon).", "levels of the glass in our DFT code, once with HSE06 and twice with dielectric-dependent PBE0, 6 runs (120 atoms): 191 to 395 s each on 16 vCPUs (AMD EPYC, Intel Xeon)."]}